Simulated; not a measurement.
{"material": "amorphous SiO₂/largely crystalline HfO₂ with an oxide layer of 75% Nb and 25% Mg", "family": "dipole layers between amorphous silica and largely crystalline hafnia", "design": {"dopant": "Mg", "codopant": "Nb", "share": 75}, "added_cations_1e14_per_cm2": {"Mg": 1.81, "Nb": 5.44}, "method": "Learned potentials made this structure. NEP89 quenched the two films, and PET-MAD relaxed them, and then, with every mass set to 25 u, melted the middle of the stack at 5000 K, held it at 3200 K for 4.5 ps, cooled it to 1400 K in 9 ps and then to 100 K, and relaxed it. r²SCAN at 500 eV (PAW, Γ point, dipole correction) then relaxed it for up to 12 steps, towards 0.12 eV/Å. Atoms tagged 0 stayed where the potentials put them, and those tagged 2 moved as one body. The undoped stacks' and crystalline oxides' values were calculated beforehand in the DFT code, with the same PAW files. A threshold shift is the vacuum step of a blank, which is the same stack with a layer of HfO₂, less this stack's.", "check_against_measurements": "This method missed its check: for six elements, differences between mean shifts were 0.32 V off, where 0.25 was allowed and predicting no change gives 0.44. That supports a large change's direction, and not its size. The other quantities are unchecked. No measured shift was compared for Nb.", "limits": "There is no silicon channel, gate metal or fixed charge, and the layer was put at the interface by hand. The potentials have no explicit long-range electrostatics. PET-MAD's energies favour large dipoles more than r²SCAN's do, so it probably exaggerates differences between layers. The slab's free faces can set its gap. The melt's height is fixed by an assumed volume for each oxide, which the added thickness mostly repeats.", "note": "This is one small glass. Its step scatters from glass to glass by 0.6 to 1.2 V, depending on the layer, so only the mean of many is a prediction. A state's shares are as the DFT code divides it among the atoms, and another division would give other shares.", "zero_of_the_shifts": "The blank only adds HfO₂ to HfO₂, which should shift nothing, yet its vacuum step lies 0.26 ± 0.05 V from that of the stack with no layer, for an unknown cause. So the zero of these shifts is unsure by about that much, and those from the blank were mostly more negative than the measured ones. This layer's mean shift is negative from the blank and positive from the stack with no layer, so the calculation doesn't show which way it moves a threshold.", "threshold_shift_of_all_cells_V": {"mean": -0.23, "standard_error": 0.07, "cells": 128, "mean_from_the_stack_with_no_layer": 0.035}, "r2SCAN": {"vacuum_step_hafnia_less_silica_eV": -2.354, "slab_gap_eV": 2.252, "highest_filled_state_shares": {"Si": 0.03, "O": 0.94, "Hf": 0.0, "Nb": 0.0, "Mg": 0.02}, "lowest_empty_state_shares": {"Si": 0.0, "O": 0.3, "Hf": 0.04, "Nb": 0.66, "Mg": 0.0}, "threshold_shift_V": 0.513, "largest_force_left_eV_per_angstrom": 0.231, "dopants": {"Mg": {"effective_coordination_number": 2.81, "oxygen_bond_angstrom": 1.906, "share_of_its_oxygens_on_Si": 0.83, "share_of_its_oxygens_on_Hf": 0.0}, "Nb": {"effective_coordination_number": 5.16, "oxygen_bond_angstrom": 1.948, "share_of_its_oxygens_on_Si": 0.22, "share_of_its_oxygens_on_Hf": 0.59}}, "Si_O_Si_bridges": 42, "oxygens_on_one_Si": 12, "O_O_bonds": 0}, "structure_from_the_learned_potentials": {"cell_angstrom": [10.5, 10.5, 30.0], "elements": "Si O O O O Si Si O O O Si O Si O O Si Si O Si Si O O O O O O O Si O O Si O O O O O O O Si O Si Si O O Si O Si O O O O Si O O O O Si O O O Si O O Si O O Si O O Si Si Si O O O O Hf O O Hf Hf O O O O O Hf O O O O O Hf O O O Hf O O O O O O Hf O O Hf Hf Hf O O O O O Hf O O Hf Hf Hf O O Hf O O Hf O O O O Hf Hf O O Hf O Hf O Hf Hf O Hf Hf O O Nb O O O O Nb O O Nb O O Nb O O O O O Nb Nb Mg O O O Mg", "tags": "1111101001001000110101010100110100111100100110101001001000011110010110111121112112111211121211222122111121221212211111122222212121221122221222221111111111111111111111111", "positions_angstrom": [[7.715, 0.452, 15.544], [2.423, 9.382, 14.196], [0.955, 10.256, 9.992], [6.614, 6.087, 15.994], [10.183, 3.276, 11.13], [1.683, 9.349, 6.201], [9.142, 6.914, 9.858], [3.358, 4.165, 8.796], [4.925, 0.256, 5.958], [7.392, 3.87, 14.584], [9.61, 0.079, 6.385], [5.833, 0.377, 8.425], [4.062, 3.904, 13.125], [0.012, 7.313, 9.077], [5.95, 8.423, 5.629], [5.747, 9.278, 8.695], [0.269, 4.707, 11.359], [1.044, 8.311, 17.499], [7.364, 8.308, 6.473], [3.143, 1.358, 11.659], [2.105, 6.207, 8.044], [0.79, 3.332, 17.517], [8.967, 1.576, 6.207], [7.393, 9.879, 16.69], [4.511, 8.769, 7.75], [5.441, 9.054, 10.21], [7.072, 8.589, 8.056], [4.584, 9.181, 6.155], [9.406, 0.357, 11.667], [1.103, 0.766, 18.633], [1.116, 0.447, 8.506], [5.477, 3.128, 13.096], [8.209, 4.13, 6.897], [3.106, 8.949, 5.478], [9.088, 6.33, 13.844], [4.243, 5.349, 12.419], [7.715, 1.923, 12.667], [1.683, 0.747, 12.13], [8.014, 2.541, 7.129], [8.266, 6.064, 8.797], [7.615, 4.712, 15.956], [0.682, 6.831, 7.672], [0.907, 7.991, 6.594], [0.924, 7.31, 14.606], [5.322, 9.461, 11.745], [1.533, 2.036, 8.491], [8.083, 0.319, 12.706], [8.243, 2.182, 8.701], [1.528, 5.034, 10.389], [2.145, 10.183, 7.512], [6.48, 2.259, 6.721], [0.494, 10.325, 11.537], [10.131, 0.107, 7.942], [10.202, 5.732, 7.016], [6.805, 9.949, 12.226], [7.892, 6.78, 6.304], [8.597, 5.654, 7.248], [3.987, 2.076, 7.531], [8.492, 9.428, 6.065], [8.486, 8.07, 10.717], [1.596, 8.208, 13.457], [3.668, 6.511, 10.21], [9.661, 5.916, 11.09], [5.31, 1.259, 7.162], [0.48, 10.253, 5.507], [3.136, 2.802, 12.388], [3.064, 2.584, 8.729], [3.413, 1.739, 10.103], [4.864, 7.99, 12.314], [2.675, 5.5, 9.364], [3.84, 6.795, 11.818], [6.753, 2.585, 13.872], [0.193, 0.108, 20.873], [9.185, 5.057, 16.042], [2.078, 9.331, 22.709], [5.736, 0.187, 18.894], [7.443, 9.479, 18.718], [2.14, 9.198, 19.702], [9.076, 9.331, 22.707], [4.059, 9.463, 18.999], [2.282, 7.084, 20.383], [3.828, 9.005, 24.521], [4.174, 8.215, 20.718], [0.327, 7.953, 20.492], [9.125, 2.861, 18.802], [2.074, 1.358, 22.507], [0.339, 4.212, 19.321], [2.375, 3.314, 19.852], [3.819, 5.57, 20.736], [5.577, 4.079, 22.707], [5.725, 5.654, 18.754], [9.078, 4.083, 22.711], [5.641, 6.857, 20.431], [3.812, 0.604, 20.61], [3.827, 1.312, 24.462], [0.326, 6.564, 24.472], [3.829, 10.444, 22.991], [9.18, 8.294, 18.753], [7.328, 6.563, 24.467], [2.078, 4.083, 22.706], [0.354, 5.512, 20.922], [7.423, 0.158, 20.772], [1.77, 5.775, 18.749], [5.759, 1.472, 20.427], [0.33, 3.753, 24.52], [3.374, 10.109, 17.212], [5.577, 7.859, 24.097], [0.326, 10.446, 22.992], [7.369, 4.146, 19.174], [7.326, 3.753, 24.522], [7.429, 2.705, 20.651], [0.326, 9.007, 24.52], [9.075, 1.359, 22.51], [7.104, 3.894, 17.231], [3.824, 4.282, 18.85], [5.354, 3.149, 19.424], [3.465, 7.446, 18.503], [9.072, 1.524, 20.422], [9.07, 6.854, 20.369], [9.076, 7.859, 24.098], [9.078, 6.61, 22.513], [3.829, 6.563, 24.469], [5.577, 2.607, 24.097], [5.575, 1.358, 22.511], [0.327, 1.313, 24.464], [1.87, 1.475, 20.379], [7.325, 9.004, 24.522], [5.771, 8.221, 18.231], [5.575, 6.606, 22.514], [1.482, 5.459, 16.116], [9.077, 2.608, 24.096], [2.076, 7.86, 24.101], [3.299, 2.989, 17.403], [7.277, 5.478, 20.874], [0.328, 5.198, 22.998], [5.578, 9.329, 22.705], [3.828, 5.197, 22.996], [7.328, 1.312, 24.468], [10.154, 1.719, 17.312], [7.328, 5.195, 22.995], [2.076, 6.61, 22.516], [2.077, 2.608, 24.093], [7.328, 10.446, 22.994], [3.827, 3.754, 24.521], [0.723, 5.005, 12.898], [2.275, 3.548, 15.898], [6.46, 1.301, 14.848], [3.864, 5.386, 17.086], [2.427, 7.331, 12.404], [3.799, 7.575, 16.005], [0.296, 9.385, 19.099], [3.525, 4.205, 14.61], [0.209, 2.698, 20.74], [2.225, 6.948, 17.022], [2.77, 1.696, 15.169], [7.297, 8.01, 20.322], [5.199, 6.748, 17.037], [8.666, 1.63, 16.076], [0.643, 3.442, 14.962], [8.452, 10.28, 14.186], [0.415, 8.917, 12.449], [9.165, 0.274, 18.697], [10.482, 5.449, 14.608], [2.333, 0.037, 15.722], [9.208, 7.509, 12.384], [0.582, 0.28, 16.13], [4.261, 0.187, 12.019], [9.081, 5.382, 19.018], [8.849, 2.226, 10.429]]}, "structure_after_r2SCAN": {"cell_angstrom": [10.5, 10.5, 30.0], "elements": "Si O O O O Si Si O O O Si O Si O O Si Si O Si Si O O O O O O O Si O O Si O O O O O O O Si O Si Si O O Si O Si O O O O Si O O O O Si O O O Si O O Si O O Si O O Si Si Si O O O O Hf O O Hf Hf O O O O O Hf O O O O O Hf O O O Hf O O O O O O Hf O O Hf Hf Hf O O O O O Hf O O Hf Hf Hf O O Hf O O Hf O O O O Hf Hf O O Hf O Hf O Hf Hf O Hf Hf O O Nb O O O O Nb O O Nb O O Nb O O O O O Nb Nb Mg O O O Mg", "tags": "1111101001001000110101010100110100111100100110101001001000011110010110111121112112111211121211222122111121221212211111122222212121221122221222221111111111111111111111111", "positions_angstrom": [[8.099, 0.473, 15.487], [2.893, 9.392, 13.959], [1.066, 10.245, 9.983], [6.923, 6.009, 15.885], [10.165, 3.32, 11.089], [1.683, 9.349, 6.201], [9.143, 6.921, 9.854], [3.358, 4.165, 8.796], [4.925, 0.256, 5.958], [7.7, 3.861, 14.435], [9.61, 0.079, 6.385], [5.833, 0.377, 8.425], [4.299, 3.916, 13.055], [0.012, 7.313, 9.077], [5.95, 8.423, 5.629], [5.747, 9.278, 8.695], [0.272, 4.727, 11.374], [1.461, 8.295, 17.393], [7.364, 8.308, 6.473], [3.277, 1.394, 11.638], [2.105, 6.207, 8.044], [1.439, 3.474, 17.563], [8.967, 1.576, 6.207], [7.786, 9.876, 16.603], [4.511, 8.769, 7.75], [5.51, 9.046, 10.218], [7.072, 8.589, 8.056], [4.584, 9.181, 6.155], [9.547, 0.285, 11.618], [1.518, 0.837, 18.483], [1.116, 0.447, 8.506], [5.682, 3.09, 13.083], [8.209, 4.13, 6.897], [3.106, 8.949, 5.478], [9.426, 6.849, 13.967], [4.521, 5.325, 12.286], [7.878, 1.885, 12.544], [1.802, 0.825, 12.119], [8.014, 2.541, 7.129], [8.266, 6.064, 8.797], [7.904, 4.652, 15.833], [0.682, 6.831, 7.672], [0.907, 7.991, 6.594], [1.324, 7.472, 14.692], [5.417, 9.466, 11.743], [1.533, 2.036, 8.491], [8.226, 0.277, 12.64], [8.243, 2.182, 8.701], [1.572, 5.066, 10.469], [2.145, 10.183, 7.512], [6.48, 2.259, 6.721], [0.658, 10.356, 11.528], [10.131, 0.107, 7.942], [10.202, 5.732, 7.016], [6.903, 9.93, 12.253], [7.892, 6.78, 6.304], [8.597, 5.654, 7.248], [3.987, 2.076, 7.531], [8.492, 9.428, 6.065], [8.512, 8.103, 10.694], [1.908, 8.26, 13.406], [3.713, 6.51, 10.16], [9.712, 5.979, 11.141], [5.31, 1.259, 7.162], [0.48, 10.253, 5.507], [3.32, 2.848, 12.347], [3.064, 2.584, 8.729], [3.468, 1.738, 10.075], [4.948, 7.99, 12.296], [2.675, 5.5, 9.364], [3.986, 6.759, 11.754], [6.995, 2.566, 13.796], [0.669, 0.112, 20.737], [9.49, 5.03, 15.868], [2.547, 9.355, 22.571], [6.202, 0.168, 18.778], [7.917, 9.471, 18.607], [2.598, 9.269, 19.551], [9.546, 9.355, 22.57], [4.52, 9.459, 18.846], [2.732, 7.135, 20.245], [4.297, 9.029, 24.384], [4.632, 8.203, 20.563], [0.782, 8.002, 20.338], [9.664, 2.86, 18.622], [2.543, 1.382, 22.37], [0.788, 4.212, 19.271], [2.888, 3.295, 19.804], [4.269, 5.575, 20.59], [6.046, 4.103, 22.57], [6.129, 5.626, 18.6], [9.547, 4.107, 22.573], [6.097, 6.839, 20.29], [4.291, 0.598, 20.488], [4.296, 1.336, 24.324], [0.795, 6.588, 24.334], [4.298, 10.468, 22.853], [9.622, 8.246, 18.604], [7.796, 6.587, 24.329], [2.547, 4.106, 22.568], [0.806, 5.569, 20.808], [7.903, 0.161, 20.644], [2.12, 5.867, 18.644], [6.239, 1.454, 20.298], [0.799, 3.777, 24.383], [3.892, 10.042, 17.046], [6.046, 7.882, 23.96], [0.795, 10.47, 22.854], [7.861, 4.114, 19.048], [7.795, 3.777, 24.385], [7.938, 2.683, 20.486], [0.795, 9.03, 24.383], [9.544, 1.383, 22.373], [7.508, 3.804, 17.118], [4.3, 4.241, 18.784], [5.844, 3.15, 19.341], [3.883, 7.449, 18.336], [9.585, 1.505, 20.241], [9.537, 6.872, 20.228], [9.546, 7.883, 23.96], [9.547, 6.634, 22.376], [4.298, 6.586, 24.332], [6.046, 2.631, 23.959], [6.044, 1.382, 22.373], [0.796, 1.336, 24.326], [2.347, 1.445, 20.239], [7.794, 9.028, 24.384], [6.206, 8.18, 18.08], [6.044, 6.63, 22.376], [1.766, 5.4, 15.921], [9.546, 2.631, 23.959], [2.545, 7.884, 23.964], [3.887, 2.869, 17.316], [7.723, 5.465, 20.727], [0.797, 5.222, 22.861], [6.047, 9.353, 22.568], [4.297, 5.22, 22.858], [7.797, 1.336, 24.33], [10.784, 1.852, 16.972], [7.797, 5.219, 22.858], [2.545, 6.634, 22.379], [2.546, 2.632, 23.956], [7.798, 10.47, 22.856], [4.296, 3.778, 24.384], [0.649, 4.898, 12.997], [2.772, 3.461, 15.937], [6.817, 1.336, 14.849], [4.149, 5.336, 17.022], [2.555, 7.18, 12.411], [4.149, 7.487, 15.854], [0.738, 9.4, 18.909], [3.767, 4.297, 14.513], [0.689, 2.69, 20.651], [2.56, 6.87, 16.874], [3.461, 1.65, 15.066], [7.743, 8.001, 20.192], [5.533, 6.737, 16.944], [9.125, 1.595, 15.977], [1.155, 2.763, 15.322], [8.704, 10.262, 14.088], [0.678, 8.946, 12.442], [9.622, 0.208, 18.572], [10.692, 5.761, 14.588], [2.908, 0.01, 15.535], [9.402, 7.731, 12.315], [1.173, 0.206, 16.022], [4.4, 0.231, 11.985], [9.531, 5.379, 18.902], [8.82, 2.235, 10.442]]}, "run_times": ["melt and quench of 2 cells with the learned potential PET-MAD, 64 runs (169 atoms): 3,470 to 7,090 s each on 4 vCPUs (AMD EPYC, Intel Xeon).", "r²SCAN relaxation, 128 runs (169 atoms): 114 to 1,054 s each on 16 vCPUs (AMD EPYC, Intel Xeon).", "HSE06 single point, 4 runs (169 atoms): 475 to 845 s each on 16 vCPUs (AMD EPYC, Intel Xeon)."]}